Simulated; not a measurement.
{"formula": "Bi6Ti3RuO18", "space_group": "P1", "property": "relaxed structure and formation energy", "method": {"name": "r²SCAN", "program": "dft", "known_error": "On oxides and halides in our tests, it missed measured formation enthalpies by 0.07 eV per atom and volumes by 1% on average. Its competing phases and elements may have used one too. Put on one zero, their energies agreed within 0.13 meV per atom in nine of ten, but about one magnetic run in fifty ended in another state."}, "notes": ["A learned potential took the relaxation's first steps, and DFT finished it. No distortion of lower symmetry was looked for, except any that an order of spins or orbitals brings, so the crystal may be unstable against one.", "The values with spin–orbit coupling rest on a further run, with no atom moved and the spins started along c. All the others leave it out. In our tests on four compounds of Pb, formation energies lay 0.12 eV per atom below measured enthalpies on average without the coupling, and 0.03 below with it.", "The hull is built from a list of measured and predicted phases of these elements, in the same method. Most of those were relaxed by a learned potential and then loosely by DFT, which in a few left the potential's cell as it was.", "In our tests the cohesive energies of 22 transition metals missed by 0.4 eV per atom on average, and a compound carries its elements' errors in proportion.", "Without spin–orbit coupling, which lowers free atoms of Tl, Pb, Bi and Po, the cohesive energy is too high.", "The states at the Fermi level are averaged over about 0.1 eV.", "A label such as Bi1 counts that element's sites, in the structure's order.", "Our list of phases has no other structure of this formula, so none was compared.", "Without a U, r²SCAN can turn an insulating oxide or halide with moments into a metal.", "The magnetic orders were compared without spin–orbit coupling, which is strong on Ru, and can change which is lowest.", "r²SCAN can give a metal moments that are too large, or that the real one lacks, and can choose the wrong order."], "caution": "Some of these results are doubtful; see the notes after them.", "structure": {"cell": {"a": 5.343, "b": 5.392, "c": 12.88, "alpha": 89.89, "beta": 101.98, "gamma": 90.22}, "sites": [["Bi", "1a", 0, 0, 0], ["Bi", "1a", 0.0694, 0.4859, 0.2073], ["Bi", "1a", 0.2818, 0.4958, 0.6076], ["Bi", "1a", 0.4685, 0.5082, 0.0013], ["Bi", "1a", 0.6073, 0.9983, 0.2054], ["Bi", "1a", 0.7747, 0.0061, 0.6096], ["Ti", "1a", 0.1963, 0.0403, 0.4223], ["Ti", "1a", 0.3633, 0.0483, 0.7762], ["Ti", "1a", 0.868, 0.5512, 0.7774], ["Ru", "1a", 0.6903, 0.5562, 0.4262], ["O", "1a", 0.0459, 0.0834, 0.2821], ["O", "1a", 0.0603, 0.2828, 0.7279], ["O", "1a", 0.1221, 0.7813, 0.7272], ["O", "1a", 0.2744, 0.2668, 0.1001], ["O", "1a", 0.2884, 0.7663, 0.0989], ["O", "1a", 0.3452, 0.0927, 0.5829], ["O", "1a", 0.3855, 0.044, 0.9131], ["O", "1a", 0.3937, 0.3728, 0.4111], ["O", "1a", 0.4822, 0.8611, 0.4094], ["O", "1a", 0.5563, 0.3621, 0.7569], ["O", "1a", 0.6572, 0.8622, 0.7578], ["O", "1a", 0.6908, 0.5903, 0.583], ["O", "1a", 0.69, 0.5585, 0.2824], ["O", "1a", 0.7729, 0.2703, 0.0999], ["O", "1a", 0.7873, 0.7678, 0.1009], ["O", "1a", 0.9176, 0.2953, 0.463], ["O", "1a", 0.9903, 0.7827, 0.4567], ["O", "1a", 0.9795, 0.5517, 0.9142]], "relaxed_in": "r²SCAN", "before_relaxation": {"source": "a guess, made by putting other elements into another crystal's structure, and relaxing or resizing it with learned potentials", "space_group": "P1", "cell": {"a": 5.354, "b": 5.404, "c": 12.871, "alpha": 90.05, "beta": 101.92, "gamma": 90.31}, "sites": [["Bi", "1a", 0, 0, 0], ["Bi", "1a", 0.0684, 0.4875, 0.2067], ["Bi", "1a", 0.2794, 0.4968, 0.6086], ["Bi", "1a", 0.4683, 0.5065, 0.0012], ["Bi", "1a", 0.608, 0.9965, 0.206], ["Bi", "1a", 0.7721, 0.0051, 0.6092], ["Ti", "1a", 0.1924, 0.0481, 0.4209], ["Ti", "1a", 0.36, 0.0483, 0.7749], ["Ti", "1a", 0.8645, 0.5513, 0.7775], ["Ru", "1a", 0.6927, 0.5572, 0.4253], ["O", "1a", 0.04, 0.0834, 0.2806], ["O", "1a", 0.0569, 0.285, 0.7256], ["O", "1a", 0.1129, 0.7848, 0.726], ["O", "1a", 0.2751, 0.2655, 0.1001], ["O", "1a", 0.286, 0.7649, 0.099], ["O", "1a", 0.3431, 0.0924, 0.583], ["O", "1a", 0.3825, 0.0448, 0.9119], ["O", "1a", 0.4249, 0.3332, 0.4078], ["O", "1a", 0.4482, 0.8274, 0.4048], ["O", "1a", 0.5551, 0.3602, 0.7571], ["O", "1a", 0.6495, 0.8576, 0.7557], ["O", "1a", 0.6899, 0.587, 0.5796], ["O", "1a", 0.6976, 0.5675, 0.2821], ["O", "1a", 0.7729, 0.2714, 0.0995], ["O", "1a", 0.7855, 0.7686, 0.1004], ["O", "1a", 0.944, 0.3129, 0.4613], ["O", "1a", 0.9647, 0.802, 0.4575], ["O", "1a", 0.9782, 0.5508, 0.9138]]}}, "values": {"formation_energy_eV_per_atom": -1.923, "energy_above_hull_meV_per_atom": 6, "cohesive_energy_eV_per_atom": 4.97, "band_gap_eV": 0.0, "states_at_fermi_level_per_eV_per_atom": 0.16, "unenhanced_sommerfeld_coefficient_mJ_per_K2_per_mol_of_atoms": 0.38, "density_g_per_cm3": 8.17, "volume_Å3_per_atom": 12.96, "magnetic_order": "ferromagnetic", "kind_of_order_is_decided_in_this_method": false, "net_moment_μB_per_formula_unit": 2.0, "formation_energy_with_spin_orbit_eV_per_atom": -1.82, "band_gap_with_spin_orbit_eV": 0.0, "states_at_fermi_level_with_spin_orbit_per_eV_per_atom": 0.16, "dimensions_of_bonding": 3, "is_polar": true, "nearest_neighbours_Å": {"Ti–O": 1.74, "Ru–O": 1.84, "Bi–O": 2.19}, "neighbours": {"Bi1 and Bi4": "6 O at 2.19 to 2.75 Å [more O from 3.10 Å]", "Bi2 and Bi5": "7 O (6 at 2.20 to 2.57 and 1 at 2.89 to 2.93 Å) [more O from 3.18 Å]", "Bi3 and Bi6": "8 O at 2.23 to 2.83 Å [2 more O at 3.10 to 3.17 Å]", "Ti1": "6 O at 1.83 to 2.17 Å [TiO₆ octahedron, uneven bonds, angles 79 to 100°]", "Ti2 and Ti3": "6 O (5 at 1.74 to 2.05 and 1 at 2.48 to 2.49 Å) [TiO₆ octahedron, uneven bonds, angles 73 to 104°]", "Ru": "6 O at 1.84 to 2.03 Å [RuO₆ octahedron, uneven bonds, angles 85 to 97°]", "O1 and O18": "1 Ti at 1.74 to 1.83 Å and 2 Bi at 2.39 to 2.65 Å", "O2 and O3": "2 Ti at 1.95 to 2.05 Å (142 to 143° apart) and 2 Bi at 2.42 to 2.46 Å", "O4, O5, O14 and O15": "4 Bi at 2.19 to 2.50 Å", "O6": "2 Ti at 2.08 and 2.48 Å and 2 Bi at 2.23 and 2.30 Å", "O7": "1 Ti at 1.74 Å and 2 Bi at 2.55 and 2.75 Å", "O8 and O16": "1 Ru at 1.84 to 1.86 Å, 1 Ti at 2.10 to 2.17 Å (Ru–O–Ti 150 to 152°) and 2 Bi at 2.63 to 2.89 Å", "O9 and O17": "1 Ti at 1.85 to 1.88 Å, 1 Ru at 1.97 to 1.98 Å (Ti–O–Ru 152 to 153°) and 2 Bi at 2.71 to 2.93 Å", "O10 and O11": "2 Ti at 1.92 to 2.02 Å (151° apart) and 1 Bi at 2.26 to 2.28 Å", "O12": "1 Ru at 2.03 Å, 2 Bi at 2.30 and 2.33 Å and 1 Ti at 2.49 Å", "O13": "1 Ru at 1.85 Å and 2 Bi at 2.45 and 2.57 Å"}, "shortest_distances_of_other_pairs_Å": {"Bi–Ti": 3.21, "Bi–Ru": 3.35, "Bi–Bi": 3.6, "Ti–Ru": 3.71, "Ti–Ti": 3.76}, "lowest_mixture_of_other_formulas": [{"formula": "Bi4Ti3O12", "space_group": "Aea2", "share_of_atoms": 0.679, "formation_energy_eV_per_atom": -2.29, "structure_is_from": "the Materials Project"}, {"formula": "Bi2RuO6", "space_group": "C2/m", "share_of_atoms": 0.321, "formation_energy_eV_per_atom": -1.168, "structure_is_by_analogy": true}], "energy_above_that_mixture_meV_per_atom": 6}, "notes_on_the_results": {"notes": ["Through its 6 to 8 O, each Bi shares faces with 0 to 2 Ti and 0 to 1 Ru, edges with 2 to 6 Bi, 0 to 4 Ti and 0 to 2 Ru, and corners with 2 to 3 Bi, 0 to 2 Ti and 0 to 2 Ru. Through its 6 O, Ti1 shares a face with 1 Bi, edges with 3 Bi, and corners with 3 Bi, 1 Ti (Ti–O–Ti 156°) and 4 Ru. Through its 6 O, Ti2 shares a face with 1 Bi, edges with 2 Bi, and corners with 3 Bi and 5 Ti (Ti–O–Ti 142 to 156°). Through its 6 O, Ti3 shares a face with 1 Bi, edges with 2 Bi, and corners with 3 Bi, 4 Ti (Ti–O–Ti 142 to 151°) and 1 Ru. Through its 6 O, Ru shares a face with 1 Bi, edges with 3 Bi, and corners with 3 Bi and 5 Ti.", "The formation energy is relative to rhombohedral Bi, ω-Ti (lower in r²SCAN than its usual form), hcp Ru and O₂ molecules.", "The magnetic order is undecided, since the lowest states are too close to rank with confidence.", "Its Fermi level lies about 1.4 eV below a gap of about 1.0 eV, with 4 holes between them for every 28 atoms."]}, "run_times": {"relaxation_and_ground_state": ["The learned potential PET-MAD, first guess at the structure, which DFT may not use (28 atoms): 19 s on 4 vCPUs (AMD EPYC).", "r²SCAN single point, 19 runs: from 23 s (28 atoms, 72 k-points, light settings) to 5.2 min (56 atoms, 140 k-points, spin-polarised) on 16 vCPUs (AMD EPYC), summing to 36 min.", "r²SCAN relaxation, 2 runs (28 atoms, 112 k-points): 1.8 min (10 steps) and 3.5 min (spin-polarised, 8 steps) on 16 vCPUs (AMD EPYC).", "r²SCAN single point with band energies, 2 runs (28 atoms, 280 k-points, spin-polarised): 2.9 min (bands at 38 k-points) and 6.3 min (bands at 292 k-points) on 16 vCPUs (AMD EPYC).", "r²SCAN single point with density of states (28 atoms, 60 k-points, 480-point k-mesh for the density of states, spin-polarised): 2.4 min on 16 vCPUs (AMD EPYC).", "r²SCAN+SOC single point with density of states (28 atoms, 60 k-points, 480-point k-mesh for the density of states): 65 min on 16 vCPUs (AMD EPYC).", "Together these used 31 vCPU-hours."]}}